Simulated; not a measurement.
{"formula": "Na4Al3Si3O12(BH4)", "space_group": "P-43n", "property": "band gap under pressure", "method": {"name": "r²SCAN, from cells of slightly less and more volume with the shape and atoms relaxed, at 0 K", "program": "dft", "known_error": "In our tests of r²SCAN on nine mostly stiff crystals without moments, the gap's dE/d ln V was on average 1.0 eV from the measured one and its dE/dP 7 meV per GPa, though a soft crystal's error per GPa can be many times that."}, "notes": ["The remaining notes are on the crystal's structure and ground state.", "The gap in r²SCAN is typically 20 to 30% too narrow, by our tests."], "structure": {"cell": {"a": 8.85}, "sites": [["Na", "8e", 0.1753, 0.1753, 0.1753], ["Al", "6c", 0.25, 0.5, 0], ["H", "8e", 0.4201, 0.4201, 0.4201], ["Si", "6d", 0.25, 0, 0.5], ["B", "2a", 0, 0, 0], ["O", "24i", 0.0656, 0.3618, 0.6486]], "relaxed_in": "r²SCAN", "starting_structure": "a calculated one from the Materials Project"}, "values": {"gap_slope_with_pressure_meV_per_GPa": 69.6, "gap_slope_with_log_volume_eV": -3.9, "least_direct_gap_slope_with_log_volume_eV": -3.9, "hydrostatic_bulk_modulus_GPa": 56.1}, "ground_state": {"method": "r²SCAN", "program": "dft", "energy_above_hull_meV_per_atom": 0, "band_gap_eV": 5.67, "magnetic_order": "none"}, "notes_on_the_results": {"notes": ["With 2% less and more volume (steps of 0.02 in ln V), and the shape and atoms relaxed, the pressure changes by +1.19 and −1.06 GPa, which is a bulk modulus of 56.1 GPa.", "The r²SCAN gap changes by +79 meV when squeezed and by −77 meV when stretched, so dE/d ln V is −3.90 eV and dE/dP is 69.6 meV per GPa.", "The gap stays direct, so the least direct gap has nearly the same slope."]}, "run_times": {"this_property": ["r²SCAN relaxation in a fixed cell, 3 runs (54 atoms, 54 k-points): from 13 s (1 step) to 23 s (5 steps) on 16 vCPUs (AMD EPYC), summing to 59 s.", "r²SCAN single point with band energies, 3 runs (54 atoms, 3×3×3 k-mesh, bands at 6 k-points): 6 s each on 16 vCPUs (AMD EPYC), summing to 18 s.", "Together these used 21 vCPU-minutes."]}}